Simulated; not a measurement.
{"formula": "Cs2Gd2Se3S", "space_group": "P3m1", "property": "band gap", "method": {"name": "HSE06, without phonons or spin–orbit coupling", "program": "dft", "known_error": "In our tests on 150 semiconductors to which it gave 1 to 4 eV, HSE06 missed the measured gap by 0.3 eV on average, and was up to about 1 eV too narrow in ionic ones."}, "notes": ["Whether the gap is direct is judged in the zone of the magnetic cell, which is twice as large as the crystal's primitive cell and folds its bands.", "HSE06 with spin–orbit coupling isn't set up here for magnets.", "The remaining notes are on the crystal's structure and ground state.", "r²SCAN+rVV10 can choose the wrong magnetic order, or give one to a crystal that really has none."], "values": {"band_gap_eV": 2.63, "gap_type": "direct", "least_direct_gap_eV": 2.63, "band_gap_with_spin_orbit_eV": null}, "structure": {"cell": {"a": 4.215, "c": 16.47}, "sites": [["Cs", "1a", 0, 0, 0], ["Cs", "1b", "1/3", "2/3", 0.4928], ["Gd", "1c", "2/3", "1/3", 0.239], ["Gd", "1c", "2/3", "1/3", 0.7466], ["Se", "1a", 0, 0, 0.3358], ["Se", "1a", 0, 0, 0.6507], ["Se", "1b", "1/3", "2/3", 0.8429], ["S", "1b", "1/3", "2/3", 0.1527]], "relaxed_in": "r²SCAN+rVV10", "starting_structure": "a calculated one from the Open Quantum Materials Database"}, "ground_state": {"method": "r²SCAN+rVV10", "program": "dft", "energy_above_hull_meV_per_atom": 3, "band_gap_eV": 2.17, "magnetic_order": "antiferromagnetic"}, "run_times": {"this_property": ["HSE06 single point with band energies (16 atoms, 18 k-points, bands at 5 k-points, spin-polarised): 96 s on 16 vCPUs (AMD EPYC).", "PBEsol+U single point (16 atoms, 6 k-points, spin-polarised): 12 s on 4 vCPUs (AMD EPYC).", "HSE06 single point (16 atoms, 18 k-points, spin-polarised): 35 s on 16 vCPUs (Intel Xeon).", "Together these used 36 vCPU-minutes."]}}